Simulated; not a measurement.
{"formula": "Sr2LaOsO6", "space_group": "P2_1/c", "property": "effective masses", "method": {"name": "r²SCAN without spin–orbit coupling or phonons, as the bare bands' conductivity masses, averaged over each edge's carriers at 300 K", "program": "The DFT code and BoltzTraP2 26.3.1", "known_error": "We have no test on magnets or on bands as narrow as its holes', whose masses depend strongly on the functional, and whose real carriers often hop as small polarons."}, "notes": ["A carrier's mass is the harmonic mean over directions.", "The distance to the next band is the least at one k-point, among the states within 0.1 eV of the edge.", "Spin–orbit coupling on its heavy atoms can change the masses markedly.", "The moments are held in their order, which a real crystal may have lost at 300 K. Another order, even of nearly the same energy, can halve or double a heavy mass.", "Values are capped at 50 mₑ. A heavier mass is only rough, and the interpolation's noise can make it far too light.", "Coordinates of k are in the reciprocal axes of the conventional cell.", "The remaining notes are on the crystal's structure and ground state.", "With spin–orbit coupling a gap in r²SCAN is usually too narrow, so it needn't be nearer the real one than the gap without.", "The magnetic orders were compared without spin–orbit coupling, which is strong on Os, and can change which is lowest.", "r²SCAN can choose the wrong magnetic order, or give one to a crystal that really has none."], "caution": "Some of these results are doubtful; see the notes after them.", "values": {"electron_mass_mₑ": 1.2, "electron_masses_by_direction_mₑ": {"along b": 0.69, "along a": 0.91, "normal to the ab plane": "over 50"}, "electron_density_of_states_mass_mₑ": 2.1, "effective_density_of_conduction_states_at_300_K_per_cm3": 7.6e+19, "conduction_bottom_at": "zone-boundary point k = (0, 0, 0.5)", "distance_to_the_next_conduction_band_of_its_spin_eV": 0.32, "hole_mass_mₑ": 3.4, "hole_masses_by_direction_mₑ": {"along b": 2.0, "along a": 2.8, "normal to the ab plane": "over 50"}, "hole_density_of_states_mass_mₑ": 4.6, "effective_density_of_valence_states_at_300_K_per_cm3": 2.4e+20, "valence_top_at": "zone-boundary point k = (0.5, 0.5, 0)", "distance_to_the_next_valence_band_of_its_spin_eV": 0.08}, "structure": {"cell": {"a": 5.87, "b": 6.017, "c": 10.167, "beta": 124.53}, "sites": [["Sr", "4e", 0.2638, 0.0467, 0.75], ["La", "2a", 0, 0, 0], ["Os", "2d", 0.5, 0, 0.5], ["O", "4e", 0.1819, 0.0343, 0.2757], ["O", "4e", 0.2773, 0.6857, 0.0467], ["O", "4e", 0.375, 0.2309, 0.0543]], "relaxed_in": "r²SCAN", "starting_structure": "a calculated one from the Open Quantum Materials Database"}, "ground_state": {"method": "r²SCAN", "program": "dft", "energy_above_hull_meV_per_atom": 6, "magnetic_order": "antiferromagnetic"}, "notes_on_the_results": {"notes": ["Electrons, whose edge lies at the zone-boundary point k = (0, 0, 0.5): 0.69 mₑ along b, 0.91 along a and 130 normal to the ab plane, with a harmonic mean of 1.17. Their density-of-states mass, with all bands and valleys, is 2.09 mₑ. At the edge's own wavevector, the next band of its spin lies 0.48 eV higher. Among the states within 0.1 eV of the edge, that vertical distance falls to about 0.32 eV.", "Holes, whose edge lies at the zone-boundary point k = (0.5, 0.5, 0): 1.97 mₑ along b, 2.83 along a and 63 normal to the ab plane, with a harmonic mean of 3.42. Their density-of-states mass, with all bands and valleys, is 4.56 mₑ. At the edge's own wavevector, the next band of its spin lies 0.25 eV lower. Among the states within 0.1 eV of the edge, that vertical distance falls to about 0.08 eV.", "The gap of these bands, 1.15 eV, is well under HSE06's, 2.35, so their edges may be other states than the real ones, or have other shapes.", "A check of the slopes at some points suggests that the interpolation makes the holes about 7% too light.", "The remaining notes are on the crystal's structure and ground state.", "Without a U, the gap in r²SCAN of a compound with moments on an open d shell can be several times too narrow."]}, "run_times": {"this_property": ["r²SCAN single point with band energies, 5 runs (20 atoms, 140 k-points, spin-polarised): from 82 s (bands at 101 k-points) to 2.5 min (bands at 304 k-points) on 16 vCPUs (Intel Xeon), summing to 10 min.", "BoltzTraP2, band interpolation and Boltzmann transport (20 atoms, 12 bands, 626 irreducible k-points): 10 s on 4 vCPUs (AMD EPYC).", "Together these used 2.8 vCPU-hours."]}}